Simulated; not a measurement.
{"formula": "Tl3BiSc2S6", "space_group": "C2/m", "property": "spin–orbit splittings at the band edges", "method": {"name": "r²SCAN with spin–orbit coupling", "program": "dft", "known_error": "In our tests on 11 semiconductors with no atom heavier than tellurium, r²SCAN's split-off energies were typically 5% under the measured ones (in Carrier and Wei, arXiv:cond-mat/0403409), while its gaps are usually too narrow, and its spin splittings have had only one test against measurement (Sakano et al., arXiv:1205.3005)."}, "notes": ["The bands, and so the gap, were made self-consistent with spin–orbit coupling, with no atom moved.", "The crystal has an inversion, which with time reversal keeps every level twofold, so no band's spins are split.", "Coordinates of k are in the reciprocal axes of the conventional cell.", "The remaining notes are on the crystal's structure and ground state.", "Without spin–orbit coupling, the gap in r²SCAN of a compound of Pb, Bi or Po can be far wider than the real one, as it is in PbTe and Bi₂Te₃.", "With spin–orbit coupling a gap in r²SCAN is usually too narrow, so it needn't be nearer the real one than the gap without."], "structure": {"cell": {"a": 6.778, "b": 11.721, "c": 7.775, "beta": 106.82}, "sites": [["Tl", "2a", 0, 0, 0], ["Tl", "4g", 0, 0.3376, 0], ["Bi", "2d", 0, 0.5, 0.5], ["Sc", "4h", 0, 0.1667, 0.5], ["S", "4i", 0.2092, 0, 0.6915], ["S", "8j", 0.2423, 0.3226, 0.6954]], "relaxed_in": "r²SCAN", "starting_structure": "a calculated one from the Alexandria database"}, "values": {"r²SCAN_gap_without_the_coupling_eV": 0.99, "r²SCAN_gap_with_the_coupling_eV": 0.72, "valence_top_at": "zone-boundary point k = (0, 0, 0.5)", "conduction_bottom_at": "zone-boundary point k = (0.5, 0.5, −0.5)", "valence_spin_splitting_meV": 0, "valence_spin_splitting_coefficient_α_eV_Å": 0, "conduction_spin_splitting_meV": 0, "conduction_spin_splitting_coefficient_α_eV_Å": 0}, "ground_state": {"method": "r²SCAN", "program": "dft", "energy_above_hull_meV_per_atom": 6, "magnetic_order": "none"}, "notes_on_the_results": {"notes": ["Without the coupling, neither edge is a threefold level that lies clear of the other bands, so no split-off energy is given."]}, "run_times": {"this_property": ["r²SCAN+SOC single point with band energies (12 atoms, 32 k-points, with a search for the band edges over many further k-points): 25 s on 16 vCPUs (Intel Xeon)."]}}